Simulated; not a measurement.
{"formula": "TlOsO4", "space_group": "I4_1/a", "property": "band gap", "method": {"name": "HSE06, without phonons or spin–orbit coupling", "program": "dft", "known_error": "We have no test on such magnets, and in our tests on 44 magnetic insulators of 3d metals HSE06 missed the measured gap by 0.7 eV on average."}, "notes": ["In our tests on eight semiconductors of Ru or Ir, HSE06's gaps were 0.3 eV wider than measured on average, and r²SCAN's were the nearer in six.", "Spin–orbit coupling, which is left out, may narrow this gap.", "In our tests on 202 insulators with thallium, it took 0.15 eV off the gap in the median, and up to 1.0.", "HSE06 with spin–orbit coupling isn't set up here for magnets.", "An atomic sphere holds only a third to three quarters of a 4d or 5d ion's spin.", "The remaining notes are on the crystal's structure and ground state.", "Without a U, r²SCAN can turn an insulating oxide or halide with moments into a metal.", "r²SCAN can give a metal moments that are too large, or that the real one lacks, and can choose the wrong order."], "caution": "Some of these results are doubtful; see the notes after them.", "structure": {"origin_choice": 2, "cell": {"a": 5.859, "c": 12.629}, "sites": [["Tl", "4a", 0, 0.25, 0.125], ["Os", "4b", 0, 0.25, 0.625], ["O", "16f", 0.13, 0.0313, 0.6966]], "relaxed_in": "r²SCAN", "starting_structure": "a calculated one, made by putting other elements into a structure from the Materials Project or the Crystallography Open Database and relaxing it with the learned potential PET-OMat"}, "values": {"band_gap_eV": 1.11, "gap_type": "direct", "valence_top_at": "Γ", "conduction_bottom_at": "Γ", "least_direct_gap_eV": 1.11, "band_gap_with_spin_orbit_eV": null, "sizes_of_the_largest_moments_within_atomic_spheres_μB": {"Os": 0.31}}, "ground_state": {"method": "r²SCAN", "program": "dft", "energy_above_hull_meV_per_atom": 30, "band_gap_eV": 0.0, "band_gap_with_spin_orbit_eV": 0.0, "magnetic_order": "antiferromagnetic"}, "notes_on_the_results": {"notes": ["HSE06 can hold up moments and open a false gap in a compound of a 4d or 5d metal that is really a metal, as many ruthenates and molybdates are.", "The structure was relaxed as a metal's, since r²SCAN leaves it no gap.", "The remaining notes are on the crystal's structure and ground state.", "The Os ions lie on a symmetry axis and, by a rough count from the net moment, may have their d level partly filled, and no run started from a Jahn–Teller distortion that alternates from ion to ion. So r²SCAN could have missed a gap that needs such a distortion, or an order of the orbitals or charges."]}, "run_times": {"this_property": ["HSE06 single point with band energies, 2 runs (12 atoms, 75 k-points, spin-polarised): 25 s (bands at 3 k-points) and 27 s (bands at 5 k-points) on 16 vCPUs (AMD EPYC)."]}}